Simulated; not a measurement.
{"formula": "Rb3CuGe4", "space_group": "Pmmn", "property": "effective masses", "method": {"name": "r²SCAN without spin–orbit coupling or phonons, as the bare bands' conductivity masses, averaged over each edge's carriers at 300 K", "program": "The DFT code and BoltzTraP2 26.3.1", "known_error": "In our tests against HSE06 with spin–orbit coupling, r²SCAN's mean masses were 8% off for the electrons of 12 semiconductors and 13% off for the holes of nine, which were mostly too light."}, "notes": ["A carrier's mass is the harmonic mean over directions.", "The distance to the next band is the least at one k-point, among the states within 0.1 eV of the edge.", "Spin–orbit coupling splits a degenerate valence top, and can make the holes' density-of-states mass lighter.", "Values are capped at 50 mₑ. A heavier mass is only rough, and the interpolation's noise can make it far too light.", "Coordinates of k are in the reciprocal axes of the conventional cell.", "The remaining notes are on the crystal's structure and ground state.", "In an intermetallic compound, boride, carbide or silicide of a transition metal, the gap in r²SCAN can be too wide as well as too narrow."], "values": {"electron_mass_mₑ": 0.53, "electron_masses_by_direction_mₑ": {"along c": 0.3, "along a": 0.82, "along b": 0.86}, "electron_density_of_states_mass_mₑ": 0.92, "effective_density_of_conduction_states_at_300_K_per_cm3": 2.2e+19, "conduction_bottom_at": "zone-boundary point k = (0.5, 0.5, 0)", "distance_to_the_next_conduction_band_eV": 0.0, "hole_mass_mₑ": 0.54, "hole_masses_by_direction_mₑ": {"along c": 0.2, "along a": 2.4, "along b": "over 50"}, "hole_density_of_states_mass_mₑ": 3.3, "effective_density_of_valence_states_at_300_K_per_cm3": 1.5e+20, "valence_top_at": "zone-boundary point k = (0.5, 0.5, 0.5)", "distance_to_the_next_valence_band_eV": 0.0}, "structure": {"origin_choice": 2, "cell": {"a": 6.934, "b": 12.561, "c": 5.884}, "sites": [["Rb", "2a", 0.25, 0.25, 0.0596], ["Rb", "4e", 0.25, 0.0145, 0.6607], ["Cu", "2b", 0.25, 0.75, 0.8078], ["Ge", "4e", 0.25, 0.6441, 0.1608], ["Ge", "4f", 0.5589, 0.25, 0.547]], "relaxed_in": "r²SCAN", "starting_structure": "a calculated one from the Alexandria database"}, "ground_state": {"method": "r²SCAN", "program": "dft", "energy_above_hull_meV_per_atom": 0, "magnetic_order": "none"}, "notes_on_the_results": {"notes": ["Two bands meet at the conduction bottom, to within 5 meV.", "Holes, whose edge lies at the zone-boundary point k = (0.5, 0.5, 0.5): 0.20 mₑ along c, 2.37 along a and 100 along b, with a harmonic mean of 0.54. Their density-of-states mass, with all bands and valleys, is 3.25 mₑ. Two bands meet at the edge, to within 5 meV."]}, "run_times": {"this_property": ["r²SCAN single point with band energies, 6 runs (16 atoms, 16 k-points): from 12 s (bands at 28 k-points) to 51 s (bands at 320 k-points) on 16 vCPUs (Intel Xeon), summing to 3.5 min.", "r²SCAN single point with band energies (16 atoms, 16 k-points, bands at 1 k-point): 24 s on 4 vCPUs (Intel Xeon).", "BoltzTraP2, band interpolation and Boltzmann transport (16 atoms, 10 bands, 666 irreducible k-points): 14 s on 4 vCPUs (AMD EPYC).", "Together these used 58 vCPU-minutes."]}}